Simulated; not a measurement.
{"formula": "NiPd2Pt2", "space_group": "I4/mmm", "property": "band gap", "method": {"name": "HSE06, without phonons or spin–orbit coupling", "program": "dft", "known_error": "In our tests HSE06 closed several narrow gaps, of up to 0.3 eV, and an optical one of 0.75 eV. A zero can also be false where the real crystal has a lower symmetry."}, "notes": ["The remaining notes are on the crystal's structure and ground state.", "r²SCAN can give a metal moments that are too large, or that the real one lacks, and can choose the wrong order."], "structure": {"cell": {"a": 2.737, "c": 19.079}, "sites": [["Ni", "2a", 0, 0, 0], ["Pd", "4e", 0, 0, 0.1972], ["Pt", "4e", 0, 0, 0.4093]], "relaxed_in": "r²SCAN", "starting_structure": "a guess, made by putting other elements into another crystal's structure, and relaxing or resizing it with learned potentials"}, "values": {"band_gap_eV": 0.0}, "ground_state": {"method": "r²SCAN", "program": "dft", "energy_above_hull_meV_per_atom": 0, "band_gap_eV": 0.0, "band_gap_with_spin_orbit_eV": 0.0, "magnetic_order": "ferromagnetic"}, "notes_on_the_results": {"notes": ["Neither spin has a gap at the Fermi level in HSE06."]}, "run_times": {"this_property": ["HSE06 single point with band energies (5 atoms, 200 k-points, bands at 7 k-points, spin-polarised): 2.6 min on 16 vCPUs (AMD EPYC).", "HSE06 single point (5 atoms, 200 k-points, spin-polarised): 39 s on 16 vCPUs (AMD EPYC).", "Together these used 53 vCPU-minutes."]}}